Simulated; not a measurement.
{"formula": "AuCr2Te4", "space_group": "Fd-3m", "property": "Mössbauer parameters", "of": {"nucleus": "197Au"}, "method": {"name": "r²SCAN+rVV10", "program": "dft", "known_error": "In our tests on ten salts, and no alloy, its splittings missed the measured ones by 0.4 mm/s on average, and by as much where they were small."}, "notes": ["The parameters are for atoms at rest. They are calculated with harder PAW data than usual. Velocities are for the γ ray of 77.3 keV.", "The hyperfine field rests on the calculated magnetic order, leaves out its orbital and dipolar parts, which can be as large, and isn't given as a value. It has hardly been tested at this nucleus, and may be several times off.", "The values leave out spin–orbit coupling.", "The remaining notes are on the crystal's structure and ground state.", "r²SCAN+rVV10 can give a metal moments that are too large, or that the real one lacks, and can choose the wrong order."], "values": {"sites": {"Au": {"isomer_shift_mm_per_s": null, "quadrupole_splitting_mm_per_s": 0, "contact_hyperfine_field_T": null}}}, "structure": {"origin_choice": 2, "cell": {"a": 11.365}, "sites": [["Au", "8a", 0.125, 0.125, 0.125], ["Cr", "16d", 0.5, 0.5, 0.5], ["Te", "32e", 0.261, 0.261, 0.261]], "relaxed_in": "r²SCAN+rVV10", "starting_structure": "a guess, made by putting other elements into another crystal's structure, and relaxing or resizing it with learned potentials"}, "ground_state": {"method": "r²SCAN+rVV10", "program": "dft", "energy_above_hull_meV_per_atom": 0, "magnetic_order": "ferromagnetic"}, "notes_on_the_results": {"notes": ["At Au the isomer shift comes out as +0.36 mm/s.", "At Au the calculation gives a contact hyperfine field of +36.8 T, counted as positive along the crystal's net spin moment.", "By Löwdin's projections, Au's d orbitals hold 9.72 electrons. These counts move charge from anions to cations, so they compare only between sites with like neighbours, and to about 0.03 electron.", "The isomer shift is against a source in Pt, from the density at the nucleus by a straight line that is fitted to the measured shifts of 12 sites. It misses those by nearly a fifth of their range, so the shift isn't given as a value."]}, "run_times": {"this_property": ["r²SCAN+rVV10 single point with electric field gradients, 2 runs (14 atoms, spin-polarised, 800 eV cutoff): 59 s (6×6×6 k-mesh) and 76 s (8×8×8 k-mesh) on 16 vCPUs (AMD EPYC).", "r²SCAN+rVV10 single point (14 atoms, 6×6×6 k-mesh, spin-polarised): 39 s on 16 vCPUs (AMD EPYC).", "Together these used 46 vCPU-minutes."]}}